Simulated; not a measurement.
{"formula": "AgCo(SO4)2", "space_group": "P-1", "property": "relaxed structure and formation energy", "method": {"name": "r²SCAN+U (U = 2.3 eV on Co)", "program": "dft", "known_error": "On oxides and halides with a U in our tests, it missed measured formation enthalpies by 0.03 eV per atom and volumes by 1% on average. Its competing phases and elements may have used any of our builds. Put on one zero, their energies agreed within 0.13 meV per atom in nine of ten, but about one magnetic run in fifty ended in another state."}, "notes": ["A learned potential took the relaxation's first steps, and DFT finished it. No distortion of lower symmetry was looked for, except any that an order of spins or orbitals brings, so the crystal may be unstable against one.", "The hull is built from a list of measured and predicted phases of these elements, in the same method. Most of those were relaxed by a learned potential and then loosely by DFT, which in a few left the potential's cell as it was.", "The energies of the metals with a U, and of O₂, F₂ and Cl₂, each have a shift that is fitted to measured formation enthalpies.", "A label such as O1 counts that element's sites, in the structure's order.", "The crystal's structure is within 0.1 Å of space group R-3.", "The formation energy is relative to fcc Ag, Co's fitted energy, orthorhombic S₈ and O₂'s fitted energy.", "Its gap is called direct or indirect in the zone of the magnetic cell, which is twice as large as the crystal's primitive cell and folds its bands.", "In our tests on oxides, the gap in r²SCAN with a U missed measured ones by 0.5 eV on average, and was about as often too wide as too narrow.", "r²SCAN+U can choose the wrong magnetic order, or give one to a crystal that really has none.", "With a U, an order of the d orbitals can distort a crystal far more than it really does."], "caution": "Some of these results are doubtful; see the notes after them.", "structure": {"cell": {"a": 4.674, "b": 4.717, "c": 7.769, "alpha": 90.38, "beta": 107.23, "gamma": 119.66}, "sites": [["Ag", "1a", 0, 0, 0], ["Co", "1g", 0, 0.5, 0.5], ["S", "2i", 0.4884, 0.2404, 0.7324], ["O", "2i", 0.1567, 0.2408, 0.6627], ["O", "2i", 0.2464, 0.4955, 0.3357], ["O", "2i", 0.3793, 0.6929, 0.068], ["O", "2i", 0.4261, 0.9133, 0.663]], "relaxed_in": "r²SCAN+U (U = 2.3 eV on Co)", "before_relaxation": {"source": "a calculated one from the Alexandria database", "space_group": "R-3", "cell": {"a": 4.793, "c": 22.761}, "sites": [["Ag", "3a", 0, 0, 0], ["Co", "3b", 0, 0, 0.5], ["S", "6c", 0, 0, 0.242], ["O", "6c", 0, 0, 0.307], ["O", "18f", 0.0241, 0.3051, 0.2202]]}}, "values": {"formation_energy_eV_per_atom": -1.287, "energy_above_hull_meV_per_atom": 46, "band_gap_eV": 0.84, "gap_is_direct": false, "least_direct_gap_eV": 0.85, "density_g_per_cm3": 4.27, "volume_Å3_per_atom": 11.64, "magnetic_order": "antiferromagnetic", "kind_of_order_is_decided_in_this_method": false, "net_moment_μB_per_formula_unit": 0.0, "dimensions_of_bonding": 3, "is_polar": false, "nearest_neighbours_Å": {"S–O": 1.46, "Co–O": 1.96, "Ag–O": 2.74}, "neighbours": {"Ag": "12 O at 2.74 to 3.01 Å [distorted AgO₁₂ cuboctahedron]", "Co": "6 O (2 at 1.96 and 4 at 2.00 Å) [CoO₆ octahedron]", "S": "4 O at 1.46 to 1.50 Å", "O1, O2 and O4": "1 S at 1.48 to 1.50 Å, 1 Co at 1.96 to 2.00 Å (S–O–Co 133 to 134°) and 1 Ag at 2.99 to 3.01 Å", "O3": "1 S at 1.46 Å and 3 Ag (1 at 2.74, 1 at 2.75 and 1 at 2.79 Å)"}, "shortest_distances_of_other_pairs_Å": {"Ag–S": 3.33}, "lowest_mixture_of_other_formulas": [{"formula": "CoSO4", "space_group": "Cmcm", "share_of_atoms": 0.5, "formation_energy_eV_per_atom": -1.553, "structure_is_from": "the Materials Project"}, {"formula": "AgSO4", "space_group": "C2/c", "share_of_atoms": 0.5, "formation_energy_eV_per_atom": -1.112, "structure_is_from": "the Materials Project"}], "energy_above_that_mixture_meV_per_atom": 46}, "notes_on_the_results": {"notes": ["The crystal's relaxation began in space group R-3 with 12 atoms in the primitive cell, and didn't keep that symmetry.", "Through its 12 O, Ag shares edges with 6 Ag and 6 S, and corners with 6 Co. Through its 6 O, Co shares corners with 6 Ag and 6 S. Through its 4 O, S shares edges with 3 Ag, and corners with 3 Co.", "Another structure of this formula, one built by analogy with a form of AgRhS₂O₈, in space group C2/m, lies 43 meV per atom below the crystal. That structure has a formation energy of −1.329 eV per atom and 12.3 Å³ per atom, and is listed with 12 atoms in its primitive cell. On its own mesh of k-points, that structure's gap is 0.2 eV in r²SCAN+U (a full calculation may find another magnetic order, and a gap that differs by about 1 eV).", "Occupations of the d shells' natural orbitals, out of 1 for each spin, with U = 2.3 eV on Co: Co, majority 1.00 × 3, 0.99 × 2 and minority 1.00, 0.32, 0.24, 0.16, 0.11.", "The electrons with a U may settle in several states, and this is the lowest that a search found in this cell. The orbitals with a U have less symmetry than the starting structure, and the atoms were free to follow."]}, "run_times": {"relaxation_and_ground_state": ["The learned potential PET-OMat, first guess at the structure, which DFT may not use (12 atoms): 8 s on 4 vCPUs (Intel Xeon).", "r²SCAN+U single point (12 atoms, 64 k-points, spin-polarised): 19 s on 4 vCPUs (AMD EPYC).", "r²SCAN+U search for the lowest filling of the orbitals, 3 runs (spin-polarised, light settings): from 22 s (24 atoms, 12 k-points) to 66 s (12 atoms, 25 k-points) on 4 vCPUs (AMD EPYC), summing to 2.1 min.", "r²SCAN+U single point, 11 runs: from 14 s (12 atoms, 140 k-points, light settings) to 29 s (12 atoms, 64 k-points, spin-polarised) on 4 vCPUs (AMD EPYC), summing to 4.0 min.", "r²SCAN+U single point, 13 runs (spin-polarised): from 11 s (12 atoms, 144 k-points, light settings) to 26 s (12 atoms, 256 k-points) on 16 vCPUs (AMD EPYC), summing to 3.4 min.", "r²SCAN+U relaxation, 7 runs: from 10 s (12 atoms, 256 k-points, 2 steps) to 1.9 min (24 atoms, 128 k-points, spin-polarised, 8 steps) on 16 vCPUs (AMD EPYC), summing to 5.2 min.", "r²SCAN+U single point with band energies, 2 runs (24 atoms, 128 k-points, spin-polarised): 42 s (bands at 52 k-points) and 58 s (bands at 250 k-points) on 16 vCPUs (AMD EPYC).", "Together these used 3.2 vCPU-hours."]}}